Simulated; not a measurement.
{"series": "interstitial C in a stack of nitrided SiO₂ on 4H-SiC(11-20), by its depth at interface 2, 4H-SiC(11-20) under nitrided SiO₂", "what_changes": "its depth, and with it the local bonds and strain, and the potential of any built-in field, which in a glass is an accident of this small cell", "about": "These values are gathered from the members' own records, and the series may have further members that aren't given here. A pair of members is compared in the methods that have both. The methods disagree on it if two put it in opposite orders, each by more than any stated margin, and it's otherwise too close to tell if one is within that margin. Signs are counted likewise. A percentage is null where the mean size is within the margin. Agreement between methods doesn't show that they're right.", "quantities": [{"quantity": "the formation energy of charge +1, in eV, with atoms exchanged with their elements and the Fermi level at the valence edge of 4H-SiC", "methods_and_checks": ["Plane-wave PAW DFT, with waves that fade out about a cutoff of 510 eV and end at 561, the one k-point (¼, ¼, ¼) and 0.01 eV of Gaussian smearing. The meta-GGA r²SCAN and the screened hybrid HSE06 each relaxed all the atoms, at a fixed lattice. Each cell is a periodic stack of 200 to 350 atoms or so, and a charge's images are corrected for in a model of layered dielectrics. Each charge has the lowest form that a search found near that site with the charge kept at the defect. Where a level lies outside the stack's gap, one of its charges is only metastable, and may lie several eV over a form that gives its carrier to the bands. A layer's band edges are calculated apart, in the same functional on a k-mesh, and lined up by the potential at its inner atoms. They are the bulk material's, and lack a thin layer's confinement, though a monolayer's are those of the lone sheet. A crystal's have r²SCAN's shift from spin–orbit coupling, which nothing else has, and a glass's lie in the tails of its bands. Against 10 measured levels of dangling bonds at Si and SiC under SiO₂, HSE06 was 0.58 eV off on average (28% of the gap). That failed our check, as it did no better between like cases than predicting no change. On Si its +1/0 levels were on average 0.31 eV too low (28%), and its 0/−1 levels 0.13 eV too high (12%). On SiC those of a C adatom over a second-layer C, which may not be the measured centre, were 2.01 eV too high (62%). On the hollow site, which was tried afterwards, its +1/0 level was 0.43 eV too low (13%), and its 0/−1 level 0.92 eV too high (28%). Against 46 measured levels of main-group defects in bulk crystals, placed in the middle of such stacks' channels, HSE06 gave a value for 43, and was 0.13 eV off on average (7% of the gap). That missed our marks, but beat predicting no change between like cases. Against 24 measured levels of transition metals placed likewise, HSE06 was 0.18 eV off on average (13% of the gap). That passed our check. Against 9 measured levels in insulators, which are less surely assigned, HSE06 gave a value for 7, and was 0.54 eV off on average (8% of the insulator's calculated gap), mostly too low. That missed our marks, but beat predicting no change between like cases. Against 36 measured valence offsets at insulators, HSE06 was 0.73 eV off on average (36% of their size), mostly too low. That missed our marks, but beat predicting no change between like cases. HSE06's isotropic hyperfine couplings were a median of 22% from 9 measured ones. That missed our marks, but beat predicting no change between like cases."], "members": [{"member": "5.4 Å into the amorphous SiO₂ from interface 2, 4H-SiC(11-20) under nitrided SiO₂ (started beside O249)", "note": "In HSE06 these atoms have left their sites in the clean stack, by up to 1.9 Å: in charge +2, +1, 0 and −1, O249. The energies and levels of such a charge include that rearrangement.", "HSE06": 4.41, "HISS": 4.45, "r²SCAN": 4.47}, {"member": "0.9 Å into the amorphous SiO₂ from interface 2, 4H-SiC(11-20) under nitrided SiO₂ (started beside O237)", "note": "In HSE06 these atoms have left their sites in the clean stack, by up to 1.6 Å: in charge −2, O223. The energies and levels of such a charge include that rearrangement. In HSE06's charge −1 and −2 one of the stack's own H atoms has left its bond (C14–H163), which makes another defect. Its energy and levels include that reaction. In HSE06's charge −1 the added atom has pushed one of the stack's own over 2 Å away. The place given is the added atom's, and the trap may lie several Å from it.", "HSE06": 4.32, "HISS": 4.32, "r²SCAN": 4.59}, {"member": "0.0 Å into the 4H-SiC from interface 2, 4H-SiC(11-20) under nitrided SiO₂ (started beside O206)", "note": "In HSE06 these atoms have left their sites in the clean stack, by up to 1.6 Å: in charge −1 and −2, O206. The energies and levels of such a charge include that rearrangement. In charge +1 the atoms ended in different forms in HSE06 and r²SCAN, so part of their difference is one of structure. In HSE06's charge −1 and −2 the defect's rebonding has left C30 short of a bond, about 6 Å away and 2.3 Å into the 4H-SiC from interface 2, 4H-SiC(11-20) under nitrided SiO₂. A carrier on such an atom counts as staying at the defect, but the place given and the model of the images don't follow it there. In HSE06's charge +2, +1 and 0 one of the stack's own H atoms has left its bond (Si1–H164), which makes another defect. Its energy and levels include that reaction. In HSE06's charge 0 the added atom has pushed one of the stack's own over 2 Å away. The place given is the added atom's, and the trap may lie several Å from it. A cell of twice the area moves HSE06's energy of charge −2 by +0.17 eV, so the values aren't converged to better than that.", "HISS": 2.85, "r²SCAN": 3.43}, {"member": "0.9 Å into the 4H-SiC from interface 2, 4H-SiC(11-20) under nitrided SiO₂ (started beside O196)", "note": "In HSE06 these atoms have left their sites in the clean stack, by up to 1.7 Å: in charge −2, N12. The energies and levels of such a charge include that rearrangement. A cell of twice the area moves HSE06's energy of charge +2 by +0.16 eV, so the values aren't converged to better than that."}, {"member": "0.9 Å into the 4H-SiC from interface 2, 4H-SiC(11-20) under nitrided SiO₂ (started beside C36)", "HSE06": 3.75, "HISS": 3.56, "r²SCAN": 4.05}, {"member": "2.2 Å into the 4H-SiC from interface 2, 4H-SiC(11-20) under nitrided SiO₂ (started beside C22)", "note": "In charge +2 the atoms ended in different forms in HSE06 and r²SCAN, so part of their difference is one of structure. In HSE06's charge −1 the added atom has displaced one of the stack's own, which leaves C22 as the interstitial. In HSE06's charge +1 and 0 the added atom has pushed one of the stack's own over 2 Å away. The place given is the added atom's, and the trap may lie several Å from it.", "HSE06": 3.2, "HISS": 3.02, "r²SCAN": 3.5}, {"member": "7.3 Å into the 4H-SiC from interface 2, 4H-SiC(11-20) under nitrided SiO₂ (started beside C68)", "HISS": 4.85, "r²SCAN": 5.24}]}, {"quantity": "the level +2/+1, in eV over the valence edge of 4H-SiC", "methods_and_checks": ["Plane-wave PAW DFT, with waves that fade out about a cutoff of 510 eV and end at 561, the one k-point (¼, ¼, ¼) and 0.01 eV of Gaussian smearing. The meta-GGA r²SCAN and the screened hybrid HSE06 each relaxed all the atoms, at a fixed lattice. Each cell is a periodic stack of 200 to 350 atoms or so, and a charge's images are corrected for in a model of layered dielectrics. Each charge has the lowest form that a search found near that site with the charge kept at the defect. Where a level lies outside the stack's gap, one of its charges is only metastable, and may lie several eV over a form that gives its carrier to the bands. A layer's band edges are calculated apart, in the same functional on a k-mesh, and lined up by the potential at its inner atoms. They are the bulk material's, and lack a thin layer's confinement, though a monolayer's are those of the lone sheet. A crystal's have r²SCAN's shift from spin–orbit coupling, which nothing else has, and a glass's lie in the tails of its bands. Against 10 measured levels of dangling bonds at Si and SiC under SiO₂, HSE06 was 0.58 eV off on average (28% of the gap). That failed our check, as it did no better between like cases than predicting no change. On Si its +1/0 levels were on average 0.31 eV too low (28%), and its 0/−1 levels 0.13 eV too high (12%). On SiC those of a C adatom over a second-layer C, which may not be the measured centre, were 2.01 eV too high (62%). On the hollow site, which was tried afterwards, its +1/0 level was 0.43 eV too low (13%), and its 0/−1 level 0.92 eV too high (28%). Against 46 measured levels of main-group defects in bulk crystals, placed in the middle of such stacks' channels, HSE06 gave a value for 43, and was 0.13 eV off on average (7% of the gap). That missed our marks, but beat predicting no change between like cases. Against 24 measured levels of transition metals placed likewise, HSE06 was 0.18 eV off on average (13% of the gap). That passed our check. Against 9 measured levels in insulators, which are less surely assigned, HSE06 gave a value for 7, and was 0.54 eV off on average (8% of the insulator's calculated gap), mostly too low. That missed our marks, but beat predicting no change between like cases. Against 36 measured valence offsets at insulators, HSE06 was 0.73 eV off on average (36% of their size), mostly too low. That missed our marks, but beat predicting no change between like cases. HSE06's isotropic hyperfine couplings were a median of 22% from 9 measured ones. That missed our marks, but beat predicting no change between like cases."], "members": [{"member": "in charge +2, 5.3 Å into the amorphous SiO₂ from interface 2, 4H-SiC(11-20) under nitrided SiO₂; in charge +1, 5.4 Å into the amorphous SiO₂ from interface 2, 4H-SiC(11-20) under nitrided SiO₂ (started beside O249)", "note": "In HSE06 these two charges are never the lowest together. In HSE06 these atoms have left their sites in the clean stack, by up to 1.9 Å: in charge +2, +1, 0 and −1, O249. The energies and levels of such a charge include that rearrangement.", "HSE06": 0.45, "HISS": 0.73, "TASK": -0.1, "r²SCAN": -0.35}, {"member": "in charge +2, 3.5 Å into the amorphous SiO₂ from interface 2, 4H-SiC(11-20) under nitrided SiO₂; in charge +1, 0.9 Å into the 4H-SiC from interface 2, 4H-SiC(11-20) under nitrided SiO₂ (started beside O196)", "note": "In HSE06 these atoms have left their sites in the clean stack, by up to 1.7 Å: in charge −2, N12. The energies and levels of such a charge include that rearrangement. A cell of twice the area moves HSE06's energy of charge +2 by +0.16 eV, so the values aren't converged to better than that."}, {"member": "in charge +2, 0.4 Å into the amorphous SiO₂ from interface 2, 4H-SiC(11-20) under nitrided SiO₂; in charge +1, 0.9 Å into the amorphous SiO₂ from interface 2, 4H-SiC(11-20) under nitrided SiO₂ (started beside O237)", "note": "In HSE06 these atoms have left their sites in the clean stack, by up to 1.6 Å: in charge −2, O223. The energies and levels of such a charge include that rearrangement. In HSE06's charge −1 and −2 one of the stack's own H atoms has left its bond (C14–H163), which makes another defect. Its energy and levels include that reaction. In HSE06's charge −1 the added atom has pushed one of the stack's own over 2 Å away. The place given is the added atom's, and the trap may lie several Å from it.", "HSE06": -0.03, "HISS": 0.39, "TASK": -0.39, "r²SCAN": -0.49}, {"member": "in charge +2, 0.1 Å into the 4H-SiC from interface 2, 4H-SiC(11-20) under nitrided SiO₂; in charge +1, 0.0 Å into the 4H-SiC from interface 2, 4H-SiC(11-20) under nitrided SiO₂ (started beside O206)", "note": "In HSE06 these atoms have left their sites in the clean stack, by up to 1.6 Å: in charge −1 and −2, O206. The energies and levels of such a charge include that rearrangement. In charge +1 the atoms ended in different forms in HSE06 and r²SCAN, so part of their difference is one of structure. In HSE06's charge −1 and −2 the defect's rebonding has left C30 short of a bond, about 6 Å away and 2.3 Å into the 4H-SiC from interface 2, 4H-SiC(11-20) under nitrided SiO₂. A carrier on such an atom counts as staying at the defect, but the place given and the model of the images don't follow it there. In HSE06's charge +2, +1 and 0 one of the stack's own H atoms has left its bond (Si1–H164), which makes another defect. Its energy and levels include that reaction. In HSE06's charge 0 the added atom has pushed one of the stack's own over 2 Å away. The place given is the added atom's, and the trap may lie several Å from it. A cell of twice the area moves HSE06's energy of charge −2 by +0.17 eV, so the values aren't converged to better than that.", "HSE06": 0.21, "TASK": -0.14, "r²SCAN": -0.24}, {"member": "in charge +2, 1.1 Å into the 4H-SiC from interface 2, 4H-SiC(11-20) under nitrided SiO₂; in charge +1, 2.2 Å into the 4H-SiC from interface 2, 4H-SiC(11-20) under nitrided SiO₂ (started beside C22)", "note": "In charge +2 the atoms ended in different forms in HSE06 and r²SCAN, so part of their difference is one of structure. In HSE06's charge −1 the added atom has displaced one of the stack's own, which leaves C22 as the interstitial. In HSE06's charge +1 and 0 the added atom has pushed one of the stack's own over 2 Å away. The place given is the added atom's, and the trap may lie several Å from it.", "HSE06": -0.24, "HISS": -0.14, "TASK": -0.98}, {"member": "in charge +2, 3.8 Å into the 4H-SiC from interface 2, 4H-SiC(11-20) under nitrided SiO₂; in charge +1, 0.9 Å into the 4H-SiC from interface 2, 4H-SiC(11-20) under nitrided SiO₂ (started beside C36)", "HISS": -0.09, "TASK": -0.45}, {"member": "in charge +2, 7.3 Å into the 4H-SiC from interface 2, 4H-SiC(11-20) under nitrided SiO₂; in charge +1, 7.3 Å into the 4H-SiC from interface 2, 4H-SiC(11-20) under nitrided SiO₂ (started beside C68)", "HISS": 1.01, "TASK": 0.78, "r²SCAN": 0.55}]}, {"quantity": "the formation energy of charge +2, in eV, with atoms exchanged with their elements and the Fermi level at the valence edge of 4H-SiC", "methods_and_checks": ["Plane-wave PAW DFT, with waves that fade out about a cutoff of 510 eV and end at 561, the one k-point (¼, ¼, ¼) and 0.01 eV of Gaussian smearing. The meta-GGA r²SCAN and the screened hybrid HSE06 each relaxed all the atoms, at a fixed lattice. Each cell is a periodic stack of 200 to 350 atoms or so, and a charge's images are corrected for in a model of layered dielectrics. Each charge has the lowest form that a search found near that site with the charge kept at the defect. Where a level lies outside the stack's gap, one of its charges is only metastable, and may lie several eV over a form that gives its carrier to the bands. A layer's band edges are calculated apart, in the same functional on a k-mesh, and lined up by the potential at its inner atoms. They are the bulk material's, and lack a thin layer's confinement, though a monolayer's are those of the lone sheet. A crystal's have r²SCAN's shift from spin–orbit coupling, which nothing else has, and a glass's lie in the tails of its bands. Against 10 measured levels of dangling bonds at Si and SiC under SiO₂, HSE06 was 0.58 eV off on average (28% of the gap). That failed our check, as it did no better between like cases than predicting no change. On Si its +1/0 levels were on average 0.31 eV too low (28%), and its 0/−1 levels 0.13 eV too high (12%). On SiC those of a C adatom over a second-layer C, which may not be the measured centre, were 2.01 eV too high (62%). On the hollow site, which was tried afterwards, its +1/0 level was 0.43 eV too low (13%), and its 0/−1 level 0.92 eV too high (28%). Against 46 measured levels of main-group defects in bulk crystals, placed in the middle of such stacks' channels, HSE06 gave a value for 43, and was 0.13 eV off on average (7% of the gap). That missed our marks, but beat predicting no change between like cases. Against 24 measured levels of transition metals placed likewise, HSE06 was 0.18 eV off on average (13% of the gap). That passed our check. Against 9 measured levels in insulators, which are less surely assigned, HSE06 gave a value for 7, and was 0.54 eV off on average (8% of the insulator's calculated gap), mostly too low. That missed our marks, but beat predicting no change between like cases. Against 36 measured valence offsets at insulators, HSE06 was 0.73 eV off on average (36% of their size), mostly too low. That missed our marks, but beat predicting no change between like cases. HSE06's isotropic hyperfine couplings were a median of 22% from 9 measured ones. That missed our marks, but beat predicting no change between like cases."], "members": [{"member": "5.3 Å into the amorphous SiO₂ from interface 2, 4H-SiC(11-20) under nitrided SiO₂ (started beside O249)", "note": "In HSE06 these atoms have left their sites in the clean stack, by up to 1.9 Å: in charge +2, +1, 0 and −1, O249. The energies and levels of such a charge include that rearrangement.", "HSE06": 3.96, "HISS": 3.72, "r²SCAN": 4.81}, {"member": "3.5 Å into the amorphous SiO₂ from interface 2, 4H-SiC(11-20) under nitrided SiO₂ (started beside O196)", "note": "In HSE06 these atoms have left their sites in the clean stack, by up to 1.7 Å: in charge −2, N12. The energies and levels of such a charge include that rearrangement. A cell of twice the area moves HSE06's energy of charge +2 by +0.16 eV, so the values aren't converged to better than that.", "HSE06": 3.62, "HISS": 3.29, "r²SCAN": 4.48}, {"member": "0.4 Å into the amorphous SiO₂ from interface 2, 4H-SiC(11-20) under nitrided SiO₂ (started beside O237)", "note": "In HSE06 these atoms have left their sites in the clean stack, by up to 1.6 Å: in charge −2, O223. The energies and levels of such a charge include that rearrangement. In HSE06's charge −1 and −2 one of the stack's own H atoms has left its bond (C14–H163), which makes another defect. Its energy and levels include that reaction. In HSE06's charge −1 the added atom has pushed one of the stack's own over 2 Å away. The place given is the added atom's, and the trap may lie several Å from it.", "HSE06": 4.35, "HISS": 3.93, "r²SCAN": 5.08}, {"member": "0.1 Å into the 4H-SiC from interface 2, 4H-SiC(11-20) under nitrided SiO₂ (started beside O206)", "note": "In HSE06 these atoms have left their sites in the clean stack, by up to 1.6 Å: in charge −1 and −2, O206. The energies and levels of such a charge include that rearrangement. In charge +1 the atoms ended in different forms in HSE06 and r²SCAN, so part of their difference is one of structure. In HSE06's charge −1 and −2 the defect's rebonding has left C30 short of a bond, about 6 Å away and 2.3 Å into the 4H-SiC from interface 2, 4H-SiC(11-20) under nitrided SiO₂. A carrier on such an atom counts as staying at the defect, but the place given and the model of the images don't follow it there. In HSE06's charge +2, +1 and 0 one of the stack's own H atoms has left its bond (Si1–H164), which makes another defect. Its energy and levels include that reaction. In HSE06's charge 0 the added atom has pushed one of the stack's own over 2 Å away. The place given is the added atom's, and the trap may lie several Å from it. A cell of twice the area moves HSE06's energy of charge −2 by +0.17 eV, so the values aren't converged to better than that.", "HSE06": 2.85, "HISS": 2.43, "r²SCAN": 3.67}, {"member": "1.1 Å into the 4H-SiC from interface 2, 4H-SiC(11-20) under nitrided SiO₂ (started beside C22)", "note": "In charge +2 the atoms ended in different forms in HSE06 and r²SCAN, so part of their difference is one of structure. In HSE06's charge −1 the added atom has displaced one of the stack's own, which leaves C22 as the interstitial. In HSE06's charge +1 and 0 the added atom has pushed one of the stack's own over 2 Å away. The place given is the added atom's, and the trap may lie several Å from it.", "HSE06": 3.44, "HISS": 3.16, "r²SCAN": 4.07}, {"member": "3.8 Å into the 4H-SiC from interface 2, 4H-SiC(11-20) under nitrided SiO₂ (started beside C36)", "HSE06": 4.0}, {"member": "7.3 Å into the 4H-SiC from interface 2, 4H-SiC(11-20) under nitrided SiO₂ (started beside C68)", "HSE06": 4.15, "HISS": 3.84, "r²SCAN": 4.69}]}, {"quantity": "the level +1/0, in eV over the valence edge of 4H-SiC", "methods_and_checks": ["Plane-wave PAW DFT, with waves that fade out about a cutoff of 510 eV and end at 561, the one k-point (¼, ¼, ¼) and 0.01 eV of Gaussian smearing. The meta-GGA r²SCAN and the screened hybrid HSE06 each relaxed all the atoms, at a fixed lattice. Each cell is a periodic stack of 200 to 350 atoms or so, and a charge's images are corrected for in a model of layered dielectrics. Each charge has the lowest form that a search found near that site with the charge kept at the defect. Where a level lies outside the stack's gap, one of its charges is only metastable, and may lie several eV over a form that gives its carrier to the bands. A layer's band edges are calculated apart, in the same functional on a k-mesh, and lined up by the potential at its inner atoms. They are the bulk material's, and lack a thin layer's confinement, though a monolayer's are those of the lone sheet. A crystal's have r²SCAN's shift from spin–orbit coupling, which nothing else has, and a glass's lie in the tails of its bands. Against 10 measured levels of dangling bonds at Si and SiC under SiO₂, HSE06 was 0.58 eV off on average (28% of the gap). That failed our check, as it did no better between like cases than predicting no change. On Si its +1/0 levels were on average 0.31 eV too low (28%), and its 0/−1 levels 0.13 eV too high (12%). On SiC those of a C adatom over a second-layer C, which may not be the measured centre, were 2.01 eV too high (62%). On the hollow site, which was tried afterwards, its +1/0 level was 0.43 eV too low (13%), and its 0/−1 level 0.92 eV too high (28%). Against 46 measured levels of main-group defects in bulk crystals, placed in the middle of such stacks' channels, HSE06 gave a value for 43, and was 0.13 eV off on average (7% of the gap). That missed our marks, but beat predicting no change between like cases. Against 24 measured levels of transition metals placed likewise, HSE06 was 0.18 eV off on average (13% of the gap). That passed our check. Against 9 measured levels in insulators, which are less surely assigned, HSE06 gave a value for 7, and was 0.54 eV off on average (8% of the insulator's calculated gap), mostly too low. That missed our marks, but beat predicting no change between like cases. Against 36 measured valence offsets at insulators, HSE06 was 0.73 eV off on average (36% of their size), mostly too low. That missed our marks, but beat predicting no change between like cases. HSE06's isotropic hyperfine couplings were a median of 22% from 9 measured ones. That missed our marks, but beat predicting no change between like cases."], "members": [{"member": "in charge +1, 5.4 Å into the amorphous SiO₂ from interface 2, 4H-SiC(11-20) under nitrided SiO₂; in charge 0, 5.3 Å into the amorphous SiO₂ from interface 2, 4H-SiC(11-20) under nitrided SiO₂ (started beside O249)", "note": "In HSE06 these two charges are never the lowest together. In HSE06 these atoms have left their sites in the clean stack, by up to 1.9 Å: in charge +2, +1, 0 and −1, O249. The energies and levels of such a charge include that rearrangement.", "HSE06": -0.12, "HISS": 0.08, "TASK": -0.21, "r²SCAN": -0.12}, {"member": "in charge +1, 0.9 Å into the amorphous SiO₂ from interface 2, 4H-SiC(11-20) under nitrided SiO₂; in charge 0, 0.9 Å into the amorphous SiO₂ from interface 2, 4H-SiC(11-20) under nitrided SiO₂ (started beside O237)", "note": "In HSE06 these atoms have left their sites in the clean stack, by up to 1.6 Å: in charge −2, O223. The energies and levels of such a charge include that rearrangement. In HSE06's charge −1 and −2 one of the stack's own H atoms has left its bond (C14–H163), which makes another defect. Its energy and levels include that reaction. In HSE06's charge −1 the added atom has pushed one of the stack's own over 2 Å away. The place given is the added atom's, and the trap may lie several Å from it.", "HSE06": 0.16, "HISS": 0.3, "TASK": 0.01, "r²SCAN": -0.05}, {"member": "in charge +1, 0.0 Å into the 4H-SiC from interface 2, 4H-SiC(11-20) under nitrided SiO₂; in charge 0, 0.1 Å into the amorphous SiO₂ from interface 2, 4H-SiC(11-20) under nitrided SiO₂ (started beside O206)", "note": "In HSE06 these atoms have left their sites in the clean stack, by up to 1.6 Å: in charge −1 and −2, O206. The energies and levels of such a charge include that rearrangement. In charge +1 the atoms ended in different forms in HSE06 and r²SCAN, so part of their difference is one of structure. In HSE06's charge −1 and −2 the defect's rebonding has left C30 short of a bond, about 6 Å away and 2.3 Å into the 4H-SiC from interface 2, 4H-SiC(11-20) under nitrided SiO₂. A carrier on such an atom counts as staying at the defect, but the place given and the model of the images don't follow it there. In HSE06's charge +2, +1 and 0 one of the stack's own H atoms has left its bond (Si1–H164), which makes another defect. Its energy and levels include that reaction. In HSE06's charge 0 the added atom has pushed one of the stack's own over 2 Å away. The place given is the added atom's, and the trap may lie several Å from it. A cell of twice the area moves HSE06's energy of charge −2 by +0.17 eV, so the values aren't converged to better than that.", "HSE06": 0.24, "HISS": 0.46, "TASK": -0.23, "r²SCAN": -0.08}, {"member": "in charge +1, 0.9 Å into the 4H-SiC from interface 2, 4H-SiC(11-20) under nitrided SiO₂; in charge 0, 0.9 Å into the 4H-SiC from interface 2, 4H-SiC(11-20) under nitrided SiO₂ (started beside O196)", "note": "In HSE06 these atoms have left their sites in the clean stack, by up to 1.7 Å: in charge −2, N12. The energies and levels of such a charge include that rearrangement. A cell of twice the area moves HSE06's energy of charge +2 by +0.16 eV, so the values aren't converged to better than that.", "HSE06": 1.02, "HISS": 1.26, "TASK": 0.82, "r²SCAN": 0.7}, {"member": "in charge +1, 0.9 Å into the 4H-SiC from interface 2, 4H-SiC(11-20) under nitrided SiO₂; in charge 0, 0.9 Å into the 4H-SiC from interface 2, 4H-SiC(11-20) under nitrided SiO₂ (started beside C36)"}, {"member": "in charge +1, 2.2 Å into the 4H-SiC from interface 2, 4H-SiC(11-20) under nitrided SiO₂; in charge 0, 2.3 Å into the 4H-SiC from interface 2, 4H-SiC(11-20) under nitrided SiO₂ (started beside C22)", "note": "In charge +2 the atoms ended in different forms in HSE06 and r²SCAN, so part of their difference is one of structure. In HSE06's charge −1 the added atom has displaced one of the stack's own, which leaves C22 as the interstitial. In HSE06's charge +1 and 0 the added atom has pushed one of the stack's own over 2 Å away. The place given is the added atom's, and the trap may lie several Å from it.", "HSE06": 1.09, "HISS": 1.33, "TASK": 0.89, "r²SCAN": 0.8}, {"member": "in charge +1, 7.3 Å into the 4H-SiC from interface 2, 4H-SiC(11-20) under nitrided SiO₂; in charge 0, 7.3 Å into the 4H-SiC from interface 2, 4H-SiC(11-20) under nitrided SiO₂ (started beside C68)", "HSE06": 1.53, "HISS": 1.74, "TASK": 1.27, "r²SCAN": 1.13}]}, {"quantity": "the formation energy of charge 0, in eV, with atoms exchanged with their elements", "methods_and_checks": ["Plane-wave PAW DFT, with waves that fade out about a cutoff of 510 eV and end at 561, the one k-point (¼, ¼, ¼) and 0.01 eV of Gaussian smearing. The meta-GGA r²SCAN and the screened hybrid HSE06 each relaxed all the atoms, at a fixed lattice. Each cell is a periodic stack of 200 to 350 atoms or so, and a charge's images are corrected for in a model of layered dielectrics. Each charge has the lowest form that a search found near that site with the charge kept at the defect. Where a level lies outside the stack's gap, one of its charges is only metastable, and may lie several eV over a form that gives its carrier to the bands. A layer's band edges are calculated apart, in the same functional on a k-mesh, and lined up by the potential at its inner atoms. They are the bulk material's, and lack a thin layer's confinement, though a monolayer's are those of the lone sheet. A crystal's have r²SCAN's shift from spin–orbit coupling, which nothing else has, and a glass's lie in the tails of its bands. Against 10 measured levels of dangling bonds at Si and SiC under SiO₂, HSE06 was 0.58 eV off on average (28% of the gap). That failed our check, as it did no better between like cases than predicting no change. On Si its +1/0 levels were on average 0.31 eV too low (28%), and its 0/−1 levels 0.13 eV too high (12%). On SiC those of a C adatom over a second-layer C, which may not be the measured centre, were 2.01 eV too high (62%). On the hollow site, which was tried afterwards, its +1/0 level was 0.43 eV too low (13%), and its 0/−1 level 0.92 eV too high (28%). Against 46 measured levels of main-group defects in bulk crystals, placed in the middle of such stacks' channels, HSE06 gave a value for 43, and was 0.13 eV off on average (7% of the gap). That missed our marks, but beat predicting no change between like cases. Against 24 measured levels of transition metals placed likewise, HSE06 was 0.18 eV off on average (13% of the gap). That passed our check. Against 9 measured levels in insulators, which are less surely assigned, HSE06 gave a value for 7, and was 0.54 eV off on average (8% of the insulator's calculated gap), mostly too low. That missed our marks, but beat predicting no change between like cases. Against 36 measured valence offsets at insulators, HSE06 was 0.73 eV off on average (36% of their size), mostly too low. That missed our marks, but beat predicting no change between like cases. HSE06's isotropic hyperfine couplings were a median of 22% from 9 measured ones. That missed our marks, but beat predicting no change between like cases."], "members": [{"member": "5.3 Å into the amorphous SiO₂ from interface 2, 4H-SiC(11-20) under nitrided SiO₂ (started beside O249)", "note": "In HSE06 these atoms have left their sites in the clean stack, by up to 1.9 Å: in charge +2, +1, 0 and −1, O249. The energies and levels of such a charge include that rearrangement.", "HSE06": 4.29, "HISS": 4.53, "r²SCAN": 4.34}, {"member": "0.9 Å into the amorphous SiO₂ from interface 2, 4H-SiC(11-20) under nitrided SiO₂ (started beside O237)", "note": "In HSE06 these atoms have left their sites in the clean stack, by up to 1.6 Å: in charge −2, O223. The energies and levels of such a charge include that rearrangement. In HSE06's charge −1 and −2 one of the stack's own H atoms has left its bond (C14–H163), which makes another defect. Its energy and levels include that reaction. In HSE06's charge −1 the added atom has pushed one of the stack's own over 2 Å away. The place given is the added atom's, and the trap may lie several Å from it.", "HSE06": 4.48, "HISS": 4.62, "r²SCAN": 4.54}, {"member": "0.1 Å into the amorphous SiO₂ from interface 2, 4H-SiC(11-20) under nitrided SiO₂ (started beside O206)", "note": "In HSE06 these atoms have left their sites in the clean stack, by up to 1.6 Å: in charge −1 and −2, O206. The energies and levels of such a charge include that rearrangement. In charge +1 the atoms ended in different forms in HSE06 and r²SCAN, so part of their difference is one of structure. In HSE06's charge −1 and −2 the defect's rebonding has left C30 short of a bond, about 6 Å away and 2.3 Å into the 4H-SiC from interface 2, 4H-SiC(11-20) under nitrided SiO₂. A carrier on such an atom counts as staying at the defect, but the place given and the model of the images don't follow it there. In HSE06's charge +2, +1 and 0 one of the stack's own H atoms has left its bond (Si1–H164), which makes another defect. Its energy and levels include that reaction. In HSE06's charge 0 the added atom has pushed one of the stack's own over 2 Å away. The place given is the added atom's, and the trap may lie several Å from it. A cell of twice the area moves HSE06's energy of charge −2 by +0.17 eV, so the values aren't converged to better than that.", "HSE06": 3.29, "HISS": 3.31, "r²SCAN": 3.35}, {"member": "0.9 Å into the 4H-SiC from interface 2, 4H-SiC(11-20) under nitrided SiO₂ (started beside O196)", "note": "In HSE06 these atoms have left their sites in the clean stack, by up to 1.7 Å: in charge −2, N12. The energies and levels of such a charge include that rearrangement. A cell of twice the area moves HSE06's energy of charge +2 by +0.16 eV, so the values aren't converged to better than that."}, {"member": "0.9 Å into the 4H-SiC from interface 2, 4H-SiC(11-20) under nitrided SiO₂ (started beside C36)"}, {"member": "2.3 Å into the 4H-SiC from interface 2, 4H-SiC(11-20) under nitrided SiO₂ (started beside C22)", "note": "In charge +2 the atoms ended in different forms in HSE06 and r²SCAN, so part of their difference is one of structure. In HSE06's charge −1 the added atom has displaced one of the stack's own, which leaves C22 as the interstitial. In HSE06's charge +1 and 0 the added atom has pushed one of the stack's own over 2 Å away. The place given is the added atom's, and the trap may lie several Å from it.", "HSE06": 4.29, "HISS": 4.35, "r²SCAN": 4.3}, {"member": "7.3 Å into the 4H-SiC from interface 2, 4H-SiC(11-20) under nitrided SiO₂ (started beside C68)", "HSE06": 6.56, "HISS": 6.58, "r²SCAN": 6.37}]}, {"quantity": "the level 0/−1, in eV over the valence edge of 4H-SiC", "methods_and_checks": ["Plane-wave PAW DFT, with waves that fade out about a cutoff of 510 eV and end at 561, the one k-point (¼, ¼, ¼) and 0.01 eV of Gaussian smearing. The meta-GGA r²SCAN and the screened hybrid HSE06 each relaxed all the atoms, at a fixed lattice. Each cell is a periodic stack of 200 to 350 atoms or so, and a charge's images are corrected for in a model of layered dielectrics. Each charge has the lowest form that a search found near that site with the charge kept at the defect. Where a level lies outside the stack's gap, one of its charges is only metastable, and may lie several eV over a form that gives its carrier to the bands. A layer's band edges are calculated apart, in the same functional on a k-mesh, and lined up by the potential at its inner atoms. They are the bulk material's, and lack a thin layer's confinement, though a monolayer's are those of the lone sheet. A crystal's have r²SCAN's shift from spin–orbit coupling, which nothing else has, and a glass's lie in the tails of its bands. Against 10 measured levels of dangling bonds at Si and SiC under SiO₂, HSE06 was 0.58 eV off on average (28% of the gap). That failed our check, as it did no better between like cases than predicting no change. On Si its +1/0 levels were on average 0.31 eV too low (28%), and its 0/−1 levels 0.13 eV too high (12%). On SiC those of a C adatom over a second-layer C, which may not be the measured centre, were 2.01 eV too high (62%). On the hollow site, which was tried afterwards, its +1/0 level was 0.43 eV too low (13%), and its 0/−1 level 0.92 eV too high (28%). Against 46 measured levels of main-group defects in bulk crystals, placed in the middle of such stacks' channels, HSE06 gave a value for 43, and was 0.13 eV off on average (7% of the gap). That missed our marks, but beat predicting no change between like cases. Against 24 measured levels of transition metals placed likewise, HSE06 was 0.18 eV off on average (13% of the gap). That passed our check. Against 9 measured levels in insulators, which are less surely assigned, HSE06 gave a value for 7, and was 0.54 eV off on average (8% of the insulator's calculated gap), mostly too low. That missed our marks, but beat predicting no change between like cases. Against 36 measured valence offsets at insulators, HSE06 was 0.73 eV off on average (36% of their size), mostly too low. That missed our marks, but beat predicting no change between like cases. HSE06's isotropic hyperfine couplings were a median of 22% from 9 measured ones. That missed our marks, but beat predicting no change between like cases."], "members": [{"member": "in charge 0, 5.3 Å into the amorphous SiO₂ from interface 2, 4H-SiC(11-20) under nitrided SiO₂; in charge −1, 5.0 Å into the amorphous SiO₂ from interface 2, 4H-SiC(11-20) under nitrided SiO₂ (started beside O249)", "note": "In HSE06 these atoms have left their sites in the clean stack, by up to 1.9 Å: in charge +2, +1, 0 and −1, O249. The energies and levels of such a charge include that rearrangement.", "HSE06": 3.43, "HISS": 3.74, "TASK": 3.48, "r²SCAN": 2.88}, {"member": "in charge 0, 0.9 Å into the amorphous SiO₂ from interface 2, 4H-SiC(11-20) under nitrided SiO₂; in charge −1, 0.9 Å into the amorphous SiO₂ from interface 2, 4H-SiC(11-20) under nitrided SiO₂ (started beside O237)", "note": "In HSE06 these atoms have left their sites in the clean stack, by up to 1.6 Å: in charge −2, O223. The energies and levels of such a charge include that rearrangement. In HSE06's charge −1 and −2 one of the stack's own H atoms has left its bond (C14–H163), which makes another defect. Its energy and levels include that reaction. In HSE06's charge −1 the added atom has pushed one of the stack's own over 2 Å away. The place given is the added atom's, and the trap may lie several Å from it.", "HSE06": 2.92, "HISS": 3.18, "TASK": 2.38, "r²SCAN": 2.27}, {"member": "in charge 0, 0.1 Å into the amorphous SiO₂ from interface 2, 4H-SiC(11-20) under nitrided SiO₂; in charge −1, 0.6 Å into the amorphous SiO₂ from interface 2, 4H-SiC(11-20) under nitrided SiO₂ (started beside O206)", "note": "In HSE06 these two charges are never the lowest together. In HSE06 these atoms have left their sites in the clean stack, by up to 1.6 Å: in charge −1 and −2, O206. The energies and levels of such a charge include that rearrangement. In charge +1 the atoms ended in different forms in HSE06 and r²SCAN, so part of their difference is one of structure. In HSE06's charge −1 and −2 the defect's rebonding has left C30 short of a bond, about 6 Å away and 2.3 Å into the 4H-SiC from interface 2, 4H-SiC(11-20) under nitrided SiO₂. A carrier on such an atom counts as staying at the defect, but the place given and the model of the images don't follow it there. In HSE06's charge +2, +1 and 0 one of the stack's own H atoms has left its bond (Si1–H164), which makes another defect. Its energy and levels include that reaction. In HSE06's charge 0 the added atom has pushed one of the stack's own over 2 Å away. The place given is the added atom's, and the trap may lie several Å from it. A cell of twice the area moves HSE06's energy of charge −2 by +0.17 eV, so the values aren't converged to better than that.", "HSE06": 3.95, "HISS": 4.34, "TASK": 3.39, "r²SCAN": 3.4}, {"member": "in charge 0, 0.9 Å into the 4H-SiC from interface 2, 4H-SiC(11-20) under nitrided SiO₂; in charge −1, 0.8 Å into the 4H-SiC from interface 2, 4H-SiC(11-20) under nitrided SiO₂ (started beside O196)", "note": "In HSE06 these atoms have left their sites in the clean stack, by up to 1.7 Å: in charge −2, N12. The energies and levels of such a charge include that rearrangement. A cell of twice the area moves HSE06's energy of charge +2 by +0.16 eV, so the values aren't converged to better than that.", "HSE06": 2.84, "HISS": 3.18, "TASK": 2.53, "r²SCAN": 2.38}, {"member": "in charge 0, 0.9 Å into the 4H-SiC from interface 2, 4H-SiC(11-20) under nitrided SiO₂; in charge −1, 0.9 Å into the 4H-SiC from interface 2, 4H-SiC(11-20) under nitrided SiO₂ (started beside C36)", "note": "In HSE06 these two charges are never the lowest together."}, {"member": "in charge 0, 2.3 Å into the 4H-SiC from interface 2, 4H-SiC(11-20) under nitrided SiO₂; in charge −1, 0.7 Å into the 4H-SiC from interface 2, 4H-SiC(11-20) under nitrided SiO₂ (started beside C22)", "note": "In charge +2 the atoms ended in different forms in HSE06 and r²SCAN, so part of their difference is one of structure. In HSE06's charge −1 the added atom has displaced one of the stack's own, which leaves C22 as the interstitial. In HSE06's charge +1 and 0 the added atom has pushed one of the stack's own over 2 Å away. The place given is the added atom's, and the trap may lie several Å from it.", "HSE06": 3.05, "HISS": 3.44, "TASK": 2.75, "r²SCAN": 2.53}, {"member": "in charge 0, 7.3 Å into the 4H-SiC from interface 2, 4H-SiC(11-20) under nitrided SiO₂; in charge −1, 7.2 Å into the 4H-SiC from interface 2, 4H-SiC(11-20) under nitrided SiO₂ (started beside C68)", "HISS": 3.13, "TASK": 2.25, "r²SCAN": 2.28}]}, {"quantity": "the formation energy of charge −1, in eV, with atoms exchanged with their elements and the Fermi level at the valence edge of 4H-SiC", "methods_and_checks": ["Plane-wave PAW DFT, with waves that fade out about a cutoff of 510 eV and end at 561, the one k-point (¼, ¼, ¼) and 0.01 eV of Gaussian smearing. The meta-GGA r²SCAN and the screened hybrid HSE06 each relaxed all the atoms, at a fixed lattice. Each cell is a periodic stack of 200 to 350 atoms or so, and a charge's images are corrected for in a model of layered dielectrics. Each charge has the lowest form that a search found near that site with the charge kept at the defect. Where a level lies outside the stack's gap, one of its charges is only metastable, and may lie several eV over a form that gives its carrier to the bands. A layer's band edges are calculated apart, in the same functional on a k-mesh, and lined up by the potential at its inner atoms. They are the bulk material's, and lack a thin layer's confinement, though a monolayer's are those of the lone sheet. A crystal's have r²SCAN's shift from spin–orbit coupling, which nothing else has, and a glass's lie in the tails of its bands. Against 10 measured levels of dangling bonds at Si and SiC under SiO₂, HSE06 was 0.58 eV off on average (28% of the gap). That failed our check, as it did no better between like cases than predicting no change. On Si its +1/0 levels were on average 0.31 eV too low (28%), and its 0/−1 levels 0.13 eV too high (12%). On SiC those of a C adatom over a second-layer C, which may not be the measured centre, were 2.01 eV too high (62%). On the hollow site, which was tried afterwards, its +1/0 level was 0.43 eV too low (13%), and its 0/−1 level 0.92 eV too high (28%). Against 46 measured levels of main-group defects in bulk crystals, placed in the middle of such stacks' channels, HSE06 gave a value for 43, and was 0.13 eV off on average (7% of the gap). That missed our marks, but beat predicting no change between like cases. Against 24 measured levels of transition metals placed likewise, HSE06 was 0.18 eV off on average (13% of the gap). That passed our check. Against 9 measured levels in insulators, which are less surely assigned, HSE06 gave a value for 7, and was 0.54 eV off on average (8% of the insulator's calculated gap), mostly too low. That missed our marks, but beat predicting no change between like cases. Against 36 measured valence offsets at insulators, HSE06 was 0.73 eV off on average (36% of their size), mostly too low. That missed our marks, but beat predicting no change between like cases. HSE06's isotropic hyperfine couplings were a median of 22% from 9 measured ones. That missed our marks, but beat predicting no change between like cases."], "members": [{"member": "5.0 Å into the amorphous SiO₂ from interface 2, 4H-SiC(11-20) under nitrided SiO₂ (started beside O249)", "note": "In HSE06 these atoms have left their sites in the clean stack, by up to 1.9 Å: in charge +2, +1, 0 and −1, O249. The energies and levels of such a charge include that rearrangement.", "HSE06": 7.72, "HISS": 8.27, "r²SCAN": 7.22}, {"member": "0.9 Å into the amorphous SiO₂ from interface 2, 4H-SiC(11-20) under nitrided SiO₂ (started beside O237)", "note": "In HSE06 these atoms have left their sites in the clean stack, by up to 1.6 Å: in charge −2, O223. The energies and levels of such a charge include that rearrangement. In HSE06's charge −1 and −2 one of the stack's own H atoms has left its bond (C14–H163), which makes another defect. Its energy and levels include that reaction. In HSE06's charge −1 the added atom has pushed one of the stack's own over 2 Å away. The place given is the added atom's, and the trap may lie several Å from it.", "HSE06": 7.39, "HISS": 7.8, "r²SCAN": 6.81}, {"member": "0.6 Å into the amorphous SiO₂ from interface 2, 4H-SiC(11-20) under nitrided SiO₂ (started beside O206)", "note": "In HSE06 these atoms have left their sites in the clean stack, by up to 1.6 Å: in charge −1 and −2, O206. The energies and levels of such a charge include that rearrangement. In charge +1 the atoms ended in different forms in HSE06 and r²SCAN, so part of their difference is one of structure. In HSE06's charge −1 and −2 the defect's rebonding has left C30 short of a bond, about 6 Å away and 2.3 Å into the 4H-SiC from interface 2, 4H-SiC(11-20) under nitrided SiO₂. A carrier on such an atom counts as staying at the defect, but the place given and the model of the images don't follow it there. In HSE06's charge +2, +1 and 0 one of the stack's own H atoms has left its bond (Si1–H164), which makes another defect. Its energy and levels include that reaction. In HSE06's charge 0 the added atom has pushed one of the stack's own over 2 Å away. The place given is the added atom's, and the trap may lie several Å from it. A cell of twice the area moves HSE06's energy of charge −2 by +0.17 eV, so the values aren't converged to better than that.", "HSE06": 7.25, "HISS": 7.65, "r²SCAN": 6.75}, {"member": "0.7 Å into the 4H-SiC from interface 2, 4H-SiC(11-20) under nitrided SiO₂ (started beside C22)", "note": "In charge +2 the atoms ended in different forms in HSE06 and r²SCAN, so part of their difference is one of structure. In HSE06's charge −1 the added atom has displaced one of the stack's own, which leaves C22 as the interstitial. In HSE06's charge +1 and 0 the added atom has pushed one of the stack's own over 2 Å away. The place given is the added atom's, and the trap may lie several Å from it.", "HSE06": 7.34, "HISS": 7.79, "r²SCAN": 6.82}, {"member": "0.8 Å into the 4H-SiC from interface 2, 4H-SiC(11-20) under nitrided SiO₂ (started beside O196)", "note": "In HSE06 these atoms have left their sites in the clean stack, by up to 1.7 Å: in charge −2, N12. The energies and levels of such a charge include that rearrangement. A cell of twice the area moves HSE06's energy of charge +2 by +0.16 eV, so the values aren't converged to better than that.", "HSE06": 7.9, "HISS": 8.3, "r²SCAN": 7.41}, {"member": "0.9 Å into the 4H-SiC from interface 2, 4H-SiC(11-20) under nitrided SiO₂ (started beside C36)", "HSE06": 7.58, "HISS": 8.03, "r²SCAN": 7.02}, {"member": "7.2 Å into the 4H-SiC from interface 2, 4H-SiC(11-20) under nitrided SiO₂ (started beside C68)", "HSE06": 9.16, "HISS": 9.72, "r²SCAN": 8.65}], "agreement": {"margin": 0.05, "all methods": {"on_each_member's_sign": {"agree": 7, "disagree": 0}, "on_each_pair's_order": {"agree": 19, "disagree": 0, "too_close_to_tell": 2}}, "HISS against HSE06": {"on_each_member's_sign": {"agree": 7, "disagree": 0}, "on_each_pair's_order": {"agree": 19, "disagree": 0, "too_close_to_tell": 2}, "mean_difference": 0.46, "mean_absolute_difference_as_percent_of_the_mean_size": 5.9, "mean_absolute_difference_in_changes_between_members_as_percent_of_their_mean_size": 11.4}, "r²SCAN against HSE06": {"on_each_member's_sign": {"agree": 7, "disagree": 0}, "on_each_pair's_order": {"agree": 20, "disagree": 0, "too_close_to_tell": 1}, "mean_difference": -0.523, "mean_absolute_difference_as_percent_of_the_mean_size": 6.7, "mean_absolute_difference_in_changes_between_members_as_percent_of_their_mean_size": 5.7}}}, {"quantity": "the level −1/−2, in eV over the valence edge of 4H-SiC", "methods_and_checks": ["Plane-wave PAW DFT, with waves that fade out about a cutoff of 510 eV and end at 561, the one k-point (¼, ¼, ¼) and 0.01 eV of Gaussian smearing. The meta-GGA r²SCAN and the screened hybrid HSE06 each relaxed all the atoms, at a fixed lattice. Each cell is a periodic stack of 200 to 350 atoms or so, and a charge's images are corrected for in a model of layered dielectrics. Each charge has the lowest form that a search found near that site with the charge kept at the defect. Where a level lies outside the stack's gap, one of its charges is only metastable, and may lie several eV over a form that gives its carrier to the bands. A layer's band edges are calculated apart, in the same functional on a k-mesh, and lined up by the potential at its inner atoms. They are the bulk material's, and lack a thin layer's confinement, though a monolayer's are those of the lone sheet. A crystal's have r²SCAN's shift from spin–orbit coupling, which nothing else has, and a glass's lie in the tails of its bands. Against 10 measured levels of dangling bonds at Si and SiC under SiO₂, HSE06 was 0.58 eV off on average (28% of the gap). That failed our check, as it did no better between like cases than predicting no change. On Si its +1/0 levels were on average 0.31 eV too low (28%), and its 0/−1 levels 0.13 eV too high (12%). On SiC those of a C adatom over a second-layer C, which may not be the measured centre, were 2.01 eV too high (62%). On the hollow site, which was tried afterwards, its +1/0 level was 0.43 eV too low (13%), and its 0/−1 level 0.92 eV too high (28%). Against 46 measured levels of main-group defects in bulk crystals, placed in the middle of such stacks' channels, HSE06 gave a value for 43, and was 0.13 eV off on average (7% of the gap). That missed our marks, but beat predicting no change between like cases. Against 24 measured levels of transition metals placed likewise, HSE06 was 0.18 eV off on average (13% of the gap). That passed our check. Against 9 measured levels in insulators, which are less surely assigned, HSE06 gave a value for 7, and was 0.54 eV off on average (8% of the insulator's calculated gap), mostly too low. That missed our marks, but beat predicting no change between like cases. Against 36 measured valence offsets at insulators, HSE06 was 0.73 eV off on average (36% of their size), mostly too low. That missed our marks, but beat predicting no change between like cases. HSE06's isotropic hyperfine couplings were a median of 22% from 9 measured ones. That missed our marks, but beat predicting no change between like cases."], "members": [{"member": "in charge −1, 0.9 Å into the amorphous SiO₂ from interface 2, 4H-SiC(11-20) under nitrided SiO₂; in charge −2, 0.8 Å into the amorphous SiO₂ from interface 2, 4H-SiC(11-20) under nitrided SiO₂ (started beside O237)", "note": "In HSE06 these atoms have left their sites in the clean stack, by up to 1.6 Å: in charge −2, O223. The energies and levels of such a charge include that rearrangement. In HSE06's charge −1 and −2 one of the stack's own H atoms has left its bond (C14–H163), which makes another defect. Its energy and levels include that reaction. In HSE06's charge −1 the added atom has pushed one of the stack's own over 2 Å away. The place given is the added atom's, and the trap may lie several Å from it.", "HSE06": 3.63, "HISS": 4.17, "TASK": 3.23, "r²SCAN": 3.21}, {"member": "in charge −1, 0.6 Å into the amorphous SiO₂ from interface 2, 4H-SiC(11-20) under nitrided SiO₂; in charge −2, 0.6 Å into the amorphous SiO₂ from interface 2, 4H-SiC(11-20) under nitrided SiO₂ (started beside O206)", "note": "In HSE06 these two charges are never the lowest together. In HSE06 these atoms have left their sites in the clean stack, by up to 1.6 Å: in charge −1 and −2, O206. The energies and levels of such a charge include that rearrangement. In charge +1 the atoms ended in different forms in HSE06 and r²SCAN, so part of their difference is one of structure. In HSE06's charge −1 and −2 the defect's rebonding has left C30 short of a bond, about 6 Å away and 2.3 Å into the 4H-SiC from interface 2, 4H-SiC(11-20) under nitrided SiO₂. A carrier on such an atom counts as staying at the defect, but the place given and the model of the images don't follow it there. In HSE06's charge +2, +1 and 0 one of the stack's own H atoms has left its bond (Si1–H164), which makes another defect. Its energy and levels include that reaction. In HSE06's charge 0 the added atom has pushed one of the stack's own over 2 Å away. The place given is the added atom's, and the trap may lie several Å from it. A cell of twice the area moves HSE06's energy of charge −2 by +0.17 eV, so the values aren't converged to better than that.", "HSE06": 3.22, "HISS": 3.69, "TASK": 2.89, "r²SCAN": 2.78}, {"member": "in charge −1, 0.8 Å into the 4H-SiC from interface 2, 4H-SiC(11-20) under nitrided SiO₂; in charge −2, 0.8 Å into the 4H-SiC from interface 2, 4H-SiC(11-20) under nitrided SiO₂ (started beside O196)", "note": "In HSE06 these atoms have left their sites in the clean stack, by up to 1.7 Å: in charge −2, N12. The energies and levels of such a charge include that rearrangement. A cell of twice the area moves HSE06's energy of charge +2 by +0.16 eV, so the values aren't converged to better than that."}, {"member": "in charge −1, 0.9 Å into the 4H-SiC from interface 2, 4H-SiC(11-20) under nitrided SiO₂; in charge −2, 1.0 Å into the 4H-SiC from interface 2, 4H-SiC(11-20) under nitrided SiO₂ (started beside C36)", "note": "In HSE06 these two charges are never the lowest together.", "HSE06": 2.39, "HISS": 2.85, "TASK": 2.02, "r²SCAN": 1.99}, {"member": "in charge −1, 7.2 Å into the 4H-SiC from interface 2, 4H-SiC(11-20) under nitrided SiO₂; in charge −2, 7.3 Å into the 4H-SiC from interface 2, 4H-SiC(11-20) under nitrided SiO₂ (started beside C68)", "HSE06": 2.85, "HISS": 3.31, "TASK": 2.51, "r²SCAN": 2.44}]}, {"quantity": "the formation energy of charge −2, in eV, with atoms exchanged with their elements and the Fermi level at the valence edge of 4H-SiC", "methods_and_checks": ["Plane-wave PAW DFT, with waves that fade out about a cutoff of 510 eV and end at 561, the one k-point (¼, ¼, ¼) and 0.01 eV of Gaussian smearing. The meta-GGA r²SCAN and the screened hybrid HSE06 each relaxed all the atoms, at a fixed lattice. Each cell is a periodic stack of 200 to 350 atoms or so, and a charge's images are corrected for in a model of layered dielectrics. Each charge has the lowest form that a search found near that site with the charge kept at the defect. Where a level lies outside the stack's gap, one of its charges is only metastable, and may lie several eV over a form that gives its carrier to the bands. A layer's band edges are calculated apart, in the same functional on a k-mesh, and lined up by the potential at its inner atoms. They are the bulk material's, and lack a thin layer's confinement, though a monolayer's are those of the lone sheet. A crystal's have r²SCAN's shift from spin–orbit coupling, which nothing else has, and a glass's lie in the tails of its bands. Against 10 measured levels of dangling bonds at Si and SiC under SiO₂, HSE06 was 0.58 eV off on average (28% of the gap). That failed our check, as it did no better between like cases than predicting no change. On Si its +1/0 levels were on average 0.31 eV too low (28%), and its 0/−1 levels 0.13 eV too high (12%). On SiC those of a C adatom over a second-layer C, which may not be the measured centre, were 2.01 eV too high (62%). On the hollow site, which was tried afterwards, its +1/0 level was 0.43 eV too low (13%), and its 0/−1 level 0.92 eV too high (28%). Against 46 measured levels of main-group defects in bulk crystals, placed in the middle of such stacks' channels, HSE06 gave a value for 43, and was 0.13 eV off on average (7% of the gap). That missed our marks, but beat predicting no change between like cases. Against 24 measured levels of transition metals placed likewise, HSE06 was 0.18 eV off on average (13% of the gap). That passed our check. Against 9 measured levels in insulators, which are less surely assigned, HSE06 gave a value for 7, and was 0.54 eV off on average (8% of the insulator's calculated gap), mostly too low. That missed our marks, but beat predicting no change between like cases. Against 36 measured valence offsets at insulators, HSE06 was 0.73 eV off on average (36% of their size), mostly too low. That missed our marks, but beat predicting no change between like cases. HSE06's isotropic hyperfine couplings were a median of 22% from 9 measured ones. That missed our marks, but beat predicting no change between like cases."], "members": [{"member": "0.8 Å into the amorphous SiO₂ from interface 2, 4H-SiC(11-20) under nitrided SiO₂ (started beside O237)", "note": "In HSE06 these atoms have left their sites in the clean stack, by up to 1.6 Å: in charge −2, O223. The energies and levels of such a charge include that rearrangement. In HSE06's charge −1 and −2 one of the stack's own H atoms has left its bond (C14–H163), which makes another defect. Its energy and levels include that reaction. In HSE06's charge −1 the added atom has pushed one of the stack's own over 2 Å away. The place given is the added atom's, and the trap may lie several Å from it.", "HSE06": 11.02, "HISS": 11.97, "r²SCAN": 10.02}, {"member": "0.6 Å into the amorphous SiO₂ from interface 2, 4H-SiC(11-20) under nitrided SiO₂ (started beside O206)", "note": "In HSE06 these atoms have left their sites in the clean stack, by up to 1.6 Å: in charge −1 and −2, O206. The energies and levels of such a charge include that rearrangement. In charge +1 the atoms ended in different forms in HSE06 and r²SCAN, so part of their difference is one of structure. In HSE06's charge −1 and −2 the defect's rebonding has left C30 short of a bond, about 6 Å away and 2.3 Å into the 4H-SiC from interface 2, 4H-SiC(11-20) under nitrided SiO₂. A carrier on such an atom counts as staying at the defect, but the place given and the model of the images don't follow it there. In HSE06's charge +2, +1 and 0 one of the stack's own H atoms has left its bond (Si1–H164), which makes another defect. Its energy and levels include that reaction. In HSE06's charge 0 the added atom has pushed one of the stack's own over 2 Å away. The place given is the added atom's, and the trap may lie several Å from it. A cell of twice the area moves HSE06's energy of charge −2 by +0.17 eV, so the values aren't converged to better than that.", "HSE06": 10.47, "HISS": 11.34, "r²SCAN": 9.53}, {"member": "0.8 Å into the 4H-SiC from interface 2, 4H-SiC(11-20) under nitrided SiO₂ (started beside O196)", "note": "In HSE06 these atoms have left their sites in the clean stack, by up to 1.7 Å: in charge −2, N12. The energies and levels of such a charge include that rearrangement. A cell of twice the area moves HSE06's energy of charge +2 by +0.16 eV, so the values aren't converged to better than that.", "HSE06": 10.96, "HISS": 11.93, "r²SCAN": 10.02}, {"member": "1.0 Å into the 4H-SiC from interface 2, 4H-SiC(11-20) under nitrided SiO₂ (started beside C36)", "HSE06": 9.98, "HISS": 10.88, "r²SCAN": 9.01}, {"member": "7.3 Å into the 4H-SiC from interface 2, 4H-SiC(11-20) under nitrided SiO₂ (started beside C68)", "HSE06": 12.01, "HISS": 13.02, "r²SCAN": 11.1}], "agreement": {"margin": 0.05, "all methods": {"on_each_member's_sign": {"agree": 5, "disagree": 0}, "on_each_pair's_order": {"agree": 9, "disagree": 0, "too_close_to_tell": 1}}, "HISS against HSE06": {"on_each_member's_sign": {"agree": 5, "disagree": 0}, "on_each_pair's_order": {"agree": 9, "disagree": 0, "too_close_to_tell": 1}, "mean_difference": 0.94, "mean_absolute_difference_as_percent_of_the_mean_size": 8.6, "mean_absolute_difference_in_changes_between_members_as_percent_of_their_mean_size": 7.6}, "r²SCAN against HSE06": {"on_each_member's_sign": {"agree": 5, "disagree": 0}, "on_each_pair's_order": {"agree": 9, "disagree": 0, "too_close_to_tell": 1}, "mean_difference": -0.952, "mean_absolute_difference_as_percent_of_the_mean_size": 8.7, "mean_absolute_difference_in_changes_between_members_as_percent_of_their_mean_size": 4.6}}}, {"quantity": "the level 0/−2, in eV over the valence edge of 4H-SiC", "methods_and_checks": ["Plane-wave PAW DFT, with waves that fade out about a cutoff of 510 eV and end at 561, the one k-point (¼, ¼, ¼) and 0.01 eV of Gaussian smearing. The meta-GGA r²SCAN and the screened hybrid HSE06 each relaxed all the atoms, at a fixed lattice. Each cell is a periodic stack of 200 to 350 atoms or so, and a charge's images are corrected for in a model of layered dielectrics. Each charge has the lowest form that a search found near that site with the charge kept at the defect. Where a level lies outside the stack's gap, one of its charges is only metastable, and may lie several eV over a form that gives its carrier to the bands. A layer's band edges are calculated apart, in the same functional on a k-mesh, and lined up by the potential at its inner atoms. They are the bulk material's, and lack a thin layer's confinement, though a monolayer's are those of the lone sheet. A crystal's have r²SCAN's shift from spin–orbit coupling, which nothing else has, and a glass's lie in the tails of its bands. Against 10 measured levels of dangling bonds at Si and SiC under SiO₂, HSE06 was 0.58 eV off on average (28% of the gap). That failed our check, as it did no better between like cases than predicting no change. On Si its +1/0 levels were on average 0.31 eV too low (28%), and its 0/−1 levels 0.13 eV too high (12%). On SiC those of a C adatom over a second-layer C, which may not be the measured centre, were 2.01 eV too high (62%). On the hollow site, which was tried afterwards, its +1/0 level was 0.43 eV too low (13%), and its 0/−1 level 0.92 eV too high (28%). Against 46 measured levels of main-group defects in bulk crystals, placed in the middle of such stacks' channels, HSE06 gave a value for 43, and was 0.13 eV off on average (7% of the gap). That missed our marks, but beat predicting no change between like cases. Against 24 measured levels of transition metals placed likewise, HSE06 was 0.18 eV off on average (13% of the gap). That passed our check. Against 9 measured levels in insulators, which are less surely assigned, HSE06 gave a value for 7, and was 0.54 eV off on average (8% of the insulator's calculated gap), mostly too low. That missed our marks, but beat predicting no change between like cases. Against 36 measured valence offsets at insulators, HSE06 was 0.73 eV off on average (36% of their size), mostly too low. That missed our marks, but beat predicting no change between like cases. HSE06's isotropic hyperfine couplings were a median of 22% from 9 measured ones. That missed our marks, but beat predicting no change between like cases."], "members": [{"member": "in charge 0, 0.1 Å into the amorphous SiO₂ from interface 2, 4H-SiC(11-20) under nitrided SiO₂; in charge −2, 0.6 Å into the amorphous SiO₂ from interface 2, 4H-SiC(11-20) under nitrided SiO₂ (started beside O206)", "note": "In HSE06 these atoms have left their sites in the clean stack, by up to 1.6 Å: in charge −1 and −2, O206. The energies and levels of such a charge include that rearrangement. In charge +1 the atoms ended in different forms in HSE06 and r²SCAN, so part of their difference is one of structure. In HSE06's charge −1 and −2 the defect's rebonding has left C30 short of a bond, about 6 Å away and 2.3 Å into the 4H-SiC from interface 2, 4H-SiC(11-20) under nitrided SiO₂. A carrier on such an atom counts as staying at the defect, but the place given and the model of the images don't follow it there. In HSE06's charge +2, +1 and 0 one of the stack's own H atoms has left its bond (Si1–H164), which makes another defect. Its energy and levels include that reaction. In HSE06's charge 0 the added atom has pushed one of the stack's own over 2 Å away. The place given is the added atom's, and the trap may lie several Å from it. A cell of twice the area moves HSE06's energy of charge −2 by +0.17 eV, so the values aren't converged to better than that.", "HSE06": 3.59, "HISS": 4.01, "r²SCAN": 3.09}, {"member": "in charge 0, 0.9 Å into the 4H-SiC from interface 2, 4H-SiC(11-20) under nitrided SiO₂; in charge −2, 1.0 Å into the 4H-SiC from interface 2, 4H-SiC(11-20) under nitrided SiO₂ (started beside C36)", "HSE06": 2.56, "HISS": 2.99, "r²SCAN": 2.09}]}]}